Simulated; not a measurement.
{"formula": "HfAs2O7", "space_group": "P2_1/c", "property": "point defect", "of": {"defect": "Al on Hf's site"}, "method": {"name": "HSE06 supercell at one k-point, with the atoms held where r²SCAN left them after a search in PBEsol, and corrected for its size", "program": "VASP 6.6.1, with our DFT code for the band gap and the permittivities, and pydefect 0.10.1 for the correction", "known_error": "Only two deep acceptors' levels were checked, which were 0.06 and 0.13 eV deeper than measured; it binds localised holes less deeply than our study in r²SCAN, by up to 2 eV in the widest gaps."}, "notes": ["Charges from +1 to −1 were calculated, in a supercell of 80 atoms whose images lie 10.2 Å apart. There, at one mean-value k-point, away from Γ, VASP relaxed ten defect structures with PBEsol, and then, with r²SCAN, the best at each charge that the defect held. A relaxation stops, often at its first step in the second functional, once it is predicted to gain under 4 meV more in the first or 8 meV in the second, and that gain is counted. One that runs out of steps may have up to 50 meV left. The size correction (after Kumagai and Oba) uses a static permittivity of 8.0 to 8.5 by axis.", "VASP then ran HSE06 on four of the defect's structures and on the perfect cell, with the atoms held. Those are the states that were stable in r²SCAN or might become so, and the hybrid hasn't tested any other charge. The valence-band top is the perfect cell's highest level, moved by r²SCAN's step from its k-point to the true top, and the gap of 6.2 eV is HSE06's by our DFT code. These values leave out spin–orbit coupling, which hardly changes the ground state's gap.", "This Al has no valence electron left to give once the defect's charge is −1, so at +1 the further holes are on the host's atoms. Only the nearest neighbours are listed, so longer bonds may be left out.", "The remaining notes are on the crystal's structure and ground state.", "The gap in r²SCAN is typically 20 to 30% too narrow, by our tests."], "caution": "Some of these results are doubtful; see the notes after them.", "values": {"host_band_gap_eV": 6.24, "stable_charges": [1, 0, -1], "further_charges_may_be_stable": true, "transition_levels": [{"charges": "+1/0", "above_valence_band_eV": 0.48, "below_conduction_band_eV": 5.76}, {"charges": "0/-1", "above_valence_band_eV": 1.22, "below_conduction_band_eV": 5.03}]}, "structure": {"cell": {"a": 5.423, "b": 13.27, "c": 10.186, "beta": 121.48}, "sites": [["Hf", "4e", 0.1314, 0.1531, 0.345], ["As", "4e", 0.2828, 0.6865, 0.5653], ["As", "4e", 0.3901, 0.0204, 0.69], ["O", "4e", 0.0191, 0.6768, 0.3828], ["O", "4e", 0.1395, 0.5282, 0.2186], ["O", "4e", 0.1822, 0.7457, 0.1666], ["O", "4e", 0.2676, 0.1197, 0.5729], ["O", "4e", 0.3294, 0.5623, 0.6314], ["O", "4e", 0.4036, 0.2233, 0.9112], ["O", "4e", 0.4621, 0.0665, 0.3649]], "relaxed_in": "r²SCAN", "starting_structure": "a guess, made by putting other elements into another crystal's structure, and relaxing or resizing it with learned potentials"}, "ground_state": {"method": "r²SCAN", "program": "our DFT code", "energy_above_hull_meV_per_atom": 0, "magnetic_order": "none"}, "notes_on_the_results": {"notes": ["As the Fermi level rises through the gap, the defect's charge goes from +1 to 0, then −1. (+1/0) lies 0.48 eV above the valence-band top and 5.76 eV below the conduction-band bottom. (0/−1) lies 1.22 eV above the valence-band top and 5.03 eV below the conduction-band bottom.", "Counting from the valence-band top, the study from r²SCAN's energies, in the same gap, has (0/−1) at 1.86 eV. That study's energy at a charge of 0 isn't plain r²SCAN's, whose self-interaction tends to spread a carrier. The trapped hole's energy is taken from its orbital, as calculated in the same structure without that carrier.", "At a charge of −1, it has 6 O at 1.88 to 1.93 Å, where Hf had 6 O at 2.04 to 2.08 Å. At a charge of 0, with one unpaired electron and 91% of the atoms' spin on two O, it has 6 O at 1.82 to 2.00 Å, where Hf had 6 O at 2.04 to 2.08 Å. At a charge of +1, it has 5 O at 1.77 to 2.13 Å, where Hf had 6 O at 2.04 to 2.08 Å (of which 1 O is now 2.86 Å away), and lies 0.5 Å off the site, and one O atom has moved 1.3 Å off its site, and two O have formed a bond of 1.50 Å.", "At a charge of +1, HSE06 leaves a force of 1.1 eV/Å, net of any in the perfect cell, on an atom, so that state might gain up to some tenths of an eV by relaxing. With self-interaction taken out, the study in r²SCAN traps a hole 1.86 eV from the valence-band top, at a charge of 0. Methods can differ by half an eV or more on such a carrier, even on one structure.", "No starting structure put a second hole into the first one's distortion, so a state with two may lie lower than any here, which would deepen its level or add one.", "In the study in r²SCAN, the last hole at a charge of +1 is bound hardly more deeply, if at all, than one that traps itself in the perfect crystal, which gains 0.97 eV with its self-interaction avoided. So it may belong or pass to the host, and that charge may not be stable. HSE06 often makes so wide a gap too narrow, by a few tenths of an eV or, in the widest, by over 2 eV, so levels may lie further from one edge or both than is given, and one just inside the true gap may be missed."]}, "run_times": {"this_property": ["Our DFT code, r²SCAN single point (40 atoms, 24 k-points): 13 s on 16 vCPUs (AMD EPYC).", "Our DFT code, HSE06 single point (40 atoms, 12 k-points): 2.5 min on 32 vCPUs (AMD EPYC).", "Our DFT code, r²SCAN single point with band energies (40 atoms, 40 k-points, bands at 4 k-points): 18 s on 16 vCPUs (AMD EPYC).", "Our DFT code, r²SCAN DFPT Γ-point phonons, permittivity and Born charges with their ground state (40 atoms, 24 k-points, further k-points of its own for the field's response): 3.9 min on 16 vCPUs (AMD EPYC).", "pydefect, finite-size charge corrections, 20 runs: 2 to 4 s each on 4 vCPUs, summing to 51 s.", "Its runs, timed or not, include those on the perfect crystal, and the semilocal search for the defect's structures."]}}